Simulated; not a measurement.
{"formula": "TiB", "space_group": "Pnma", "property": "Bader charges", "method": {"name": "r²SCAN, with Bader's analysis of the density", "program": "our DFT code", "known_error": "In our tests on over 100 crystals, our DFT code's and VASP's mean charges of an element differed by 0.01 e in the median, and by about 0.3 e at most, in perchlorates, where our DFT code's match a calculation with all the electrons."}, "notes": ["A Bader charge is not an oxidation state: in a salt it's usually smaller, and in an alloy it also counts how the atoms share the space.", "Our own script averages the atoms' charges, and gives any maximum of the density on a bond between two like atoms of a non-metal or metalloid to those atoms.", "Electrons between the atoms, as in an electride, count as an atom's unless the density has a maximum there."], "structure": {"cell": {"a": 6.102, "b": 3.048, "c": 4.558}, "sites": [["Ti", "4c", 0.1776, 0.25, 0.1226], ["B", "4c", 0.03, 0.25, 0.5995]], "relaxed_in": "r²SCAN", "starting_structure": "a measured one from the Crystallography Open Database"}, "values": {"mean_charges_e": {"Ti": 1.35, "B": -1.35}, "mean_basin_volumes_Å3": {"Ti": 9.7, "B": 11.5}}, "ground_state": {"method": "r²SCAN", "program": "our DFT code", "energy_above_hull_meV_per_atom": 0, "magnetic_order": "none"}, "run_times": {"this_property": ["Our DFT code, r²SCAN single point with Bader charges (8 atoms, 1,008 k-points): 26 s on 4 vCPUs (Intel Xeon)."]}}